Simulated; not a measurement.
{"formula": "CaCuAu4Ga2", "space_group": "R-3m", "property": "orbital make-up of the electronic states", "method": {"name": "r²SCAN, with Löwdin's projections of the states", "program": "our DFT code", "known_error": "In our tests on 61 crystals, our DFT code and VASP agreed within 0.05 eV on a centre and 1 point on a share nine times in ten, but another choice of orbitals often changes a share by 10 to 60% of itself, and typically moves a centre by 0.1 eV, or by 0.3 for an early metal's d and 0.7 for a metal's p."}, "notes": ["Our DFT code projects the states on free atoms' orbitals, made orthogonal by Löwdin's method, and our own script averages over energy, so counts and shares are approximate.", "A shell's centre is the mean energy of the middle 80% of its filled states, over all its element's atoms, and its marks are the means around their 10% and 90% points. Its count includes its share of the bonds, so a formally empty shell has one too.", "Energies are from the Fermi level, and states are counted down to −12 eV, or −17 for Ga 4s and Ga 4p. A shell may have gaps between its marks, so its centre is a mean and needn't be a level. Weight in a distant band can pull a mark far out, and the centre too.", "Densities of states are of both spins, and are converged to about 5%, except beside narrow peaks and in dips. Those at the Fermi level are averaged over about 0.1 eV, so beside a steep edge they take in its tail.", "The rest of the states lies in shells that aren't named, such as most elements' outer s, or in no orbital, as between the atoms. Most metals' empty p shells aren't projected on, so their neighbours' counts and shares take in part of that weight.", "The empty d shell of Ca is projected on for the shares, and not for the counts.", "The d shell of Ca is wide enough to take in part of the neighbours' states, so its weight at the Fermi level can be too high.", "These states are calculated without spin–orbit coupling, which would split Au 5d."], "structure": {"cell": {"a": 4.396, "c": 26.577}, "sites": [["Ca", "3a", 0, 0, 0], ["Cu", "3b", 0, 0, 0.5], ["Au", "6c", 0, 0, 0.1373], ["Au", "6c", 0, 0, 0.4014], ["Ga", "6c", 0, 0, 0.2448]], "relaxed_in": "r²SCAN", "starting_structure": "a calculated one from the Alexandria database"}, "values": {"filled_shells": {"Cu 3d": {"electrons_per_atom": 9.8, "centre_eV": -2.55, "lower_mark_eV": -4.8, "upper_mark_eV": -1.8}, "Au 5d": {"electrons_per_atom": 9.7, "centre_eV": -4.93, "lower_mark_eV": -6.3, "upper_mark_eV": -3.2}, "Ga 4s": {"electrons_per_atom": 1.5, "centre_eV": -6.49, "lower_mark_eV": -9.2, "upper_mark_eV": -1.2}, "Ga 4p": {"electrons_per_atom": 2.6, "centre_eV": -3.59, "lower_mark_eV": -7.0, "upper_mark_eV": -0.5}}, "states_at_the_fermi_level_per_eV_per_atom": 0.32, "mean_states_per_eV_per_atom_in_ranges_from_the_fermi_level": {"−1.5 to 0 eV": 0.36, "−0.3 to 0 eV": 0.34, "0 to 0.3 eV": 0.33, "0 to 1.5 eV": 0.31}, "shares_at_the_fermi_level_percent": {"Ga 4p": 35, "Au 5d": 14, "Ca 3d": 12, "Ga 4s": 9, "Cu 3d": 4, "the rest": 27}, "states_at_the_fermi_level_per_eV_per_atom_of_its_element": {"Ca 3d": 0.3, "Cu 3d": 0.1, "Au 5d": 0.09, "Ga 4s": 0.11, "Ga 4p": 0.45}}, "ground_state": {"method": "r²SCAN", "program": "our DFT code", "energy_above_hull_meV_per_atom": 94, "magnetic_order": "none"}, "notes_on_the_results": {"notes": ["Within 1.5 eV of the Fermi level the density of states, per eV and atom and averaged over about 0.1 eV, is highest (0.47) at the lower end of that range. Within 1.5 eV of the Fermi level it is lowest (0.28) at +1.45 eV."]}, "run_times": {"this_property": ["Our DFT code, r²SCAN single point with density of states, 2 runs (8 atoms, 10×10×10 k-mesh, 17×17×17 k-mesh for the density of states): 29 to 38 s each on 16 vCPUs (AMD EPYC).", "Of these, the runs added for the analysis of the shells (methods run: r²SCAN) used 7.7 vCPU-minutes.", "Of these, the runs added for the analysis of the Fermi level (methods run: r²SCAN) used 10 vCPU-minutes.", "A calculation may also rest on runs that weren't added for it."]}}